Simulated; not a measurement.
{"formula": "Ca2MgAs2", "space_group": "Cmc2_1", "property": "refractive index and optical absorption", "method": {"name": "r²SCAN+rVV10 by independent particles, moved to HSE06's gap, without excitons, local fields, phonons or spin–orbit coupling", "program": "dft", "known_error": "In our tests on 54 crystals with direct gaps over 1.2 eV, it missed the refractive index measured below the gap by 3% on average, while Abbe numbers were about a quarter too high, and absorption near the edge was often only half the measured."}, "notes": ["The onsets share the error of HSE06's gap. In our tests on 150 semiconductors to which it gave 1 to 4 eV, HSE06 missed the measured gap by 0.3 eV on average, and was up to about 1 eV too narrow in ionic ones.", "Coordinates of k are in the reciprocal axes of the conventional cell.", "The remaining notes are on the crystal's structure and ground state.", "The gap in r²SCAN+rVV10 is typically 20 to 30% too narrow, by our tests."], "caution": "Some of these results are doubtful; see the notes after them.", "structure": {"cell": {"a": 4.284, "b": 16.198, "c": 7.205}, "sites": [["Ca", "4a", 0, 0.0345, 0], ["Ca", "4a", 0, 0.2013, 0.3364], ["Mg", "4a", 0, 0.4022, 0.157], ["As", "4a", 0, 0.1767, 0.7513], ["As", "4a", 0, 0.4383, 0.7918]], "relaxed_in": "r²SCAN+rVV10", "starting_structure": "a calculated one, made by putting other elements into a structure from the Materials Project or the Crystallography Open Database and relaxing it with the learned potential PET-OMat"}, "values": {"refractive_index_at_long_wavelengths": 2.78, "electronic_permittivity": 7.74, "refractive_index_at_589_nm": 3.19, "refractive_index_at_589_nm_by_polarisation": {"along a": 3.19, "along b": 3.21, "along c": 3.18}, "birefringence_at_long_wavelengths": 0.029, "birefringence_at_589_nm": 0.025, "abbe_number": null, "onset_of_direct_absorption_at_1_per_μm_eV": 2.27, "onset_above_band_gap_eV": 0.38, "onset_of_direct_absorption_at_10_per_μm_eV": 2.85, "direct_absorption_at_589_nm_per_μm": 0, "efficiency_of_an_ideal_solar_cell_0.5_μm_thick_by_direct_absorption_percent": 13.8}, "ground_state": {"method": "r²SCAN+rVV10", "program": "dft", "energy_above_hull_meV_per_atom": 0, "magnetic_order": "none"}, "notes_on_the_results": {"notes": ["Every transition is moved up by 0.32 eV, which makes the least direct gap 2.17 eV, as in HSE06. The band gap in HSE06 is 1.90 eV, and without phonons nothing is absorbed between the two.", "The transition across r²SCAN+rVV10's least direct gap, at a point near k = (0, 0.75, 0), is weak: its Kane energy 2|p|²/m is 0.16 eV, as a mean over polarisations (0.00 along a, 0.04 along b and 0.44 along c). The first transition at that point whose mean Kane energy is 1 eV or more lies 0.70 eV higher.", "Some polarisation reaches 1 per μm at 2.24 eV, and at 2.34 eV all of them do, a spread of 0.10 eV. By axis, it is first reached at 2.26 eV along a, 2.34 eV along b and 2.24 eV along c.", "Up to 9 eV, the mean ε₂, smoothed, has a peak of 15 at 4.1 eV.", "The mean index rises by 0.4344 from 656 to 486 nm, for an Abbe number of 5.1, which doesn't count, since the crystal absorbs at or near those wavelengths.", "Sunlight (AM1.5G) offers 17.1 mA/cm² above the band gap of 1.90 eV, of which a film 500 nm thick on a mirror, with no reflection at its front, absorbs 9.5 by direct transitions. With only the radiative loss of a perfect absorber with that gap, a film's efficiency would be 13.8%.", "Spin–orbit coupling, which is left out, narrows the band gap by 0.08 eV, and may move the onsets by as much. The absorption at 589 nm could then be much stronger."]}, "run_times": {"this_property": ["HSE06 single point with band energies (10 atoms, 48 k-points, bands at 2 k-points): 29 s on 16 vCPUs (AMD EPYC).", "r²SCAN+rVV10 single point with independent-particle optics, 2 runs (10 atoms, 80 k-points): 35 s (1 k-point for the optics, 38 empty bands) and 5.1 min (66 empty bands) on 4 vCPUs (AMD EPYC).", "Together these used 30 vCPU-minutes."]}}